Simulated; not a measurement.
{"formula": "SmCu2Si2", "space_group": "I4/mmm", "property": "electric field gradients and quadrupole couplings", "method": {"name": "r²SCAN", "program": "our DFT code", "known_error": "In our tests on 74 crystals, 83 quadrupole couplings of various elements lay typically 10% from the measured ones, and within 25% four times in five, though small ones can be far off."}, "notes": ["The gradients are for atoms at rest. Vzz is the tensor's principal value of largest size. A coupling is the size of eQVzz/h, for the isotope's tabulated quadrupole moment Q (Stone, IAEA, INDC(NDS)-0833, 2021).", "In our tests on five metals of lanthanides with 4f in the core, each relaxed in both codes, our DFT code's and VASP's gradients at atoms other than the lanthanide and Pt differed by up to a quarter, and small ones and their asymmetries by more.", "Any hyperfine field from the 4f moments of Sm is left out.", "The remaining notes are on the crystal's structure and ground state.", "Sm is calculated as trivalent, with its 4f electrons held in the core, so their moment and levels are left out. Its PAW file is pslibrary's, regenerated with an added f projector that was set by agreement with VASP."], "caution": "Some of these results are doubtful; see the notes after them.", "structure": {"cell": {"a": 4.022, "c": 9.894}, "sites": [["Sm", "2a", 0, 0, 0], ["Cu", "4d", 0, 0.5, 0.25], ["Si", "4e", 0, 0, 0.3796]], "relaxed_in": "r²SCAN", "starting_structure": "a calculated one from the Materials Project"}, "values": {"sites": {"Sm": {"Vzz_1e21_V_per_m2": null}, "Cu": {"Vzz_1e21_V_per_m2": -1.45, "asymmetry": 0.0, "Vzz_axis": "along c", "isotope": "63Cu", "quadrupole_coupling_size_MHz": 7.7, "highest_NQR_line_MHz": 3.85}, "Si": {"Vzz_1e21_V_per_m2": 1.47, "asymmetry": 0.0}}}, "ground_state": {"method": "r²SCAN", "program": "our DFT code", "energy_above_hull_meV_per_atom": 0, "magnetic_order_without_4f_moments": "none"}, "notes_on_the_results": {"notes": ["In 10²¹ V/m², Vzz comes out as +2.45 (asymmetry 0.00) at Sm. That isn't given as a value, since the 4f electrons are frozen as a round shell, which leaves out their own gradient.", "At Cu, a coarser mesh of k-points changes the gradient by 6%.", "By Löwdin's projections, Cu's d orbitals hold 9.69 electrons, and dxy + dx²−y² − (dxz + dyz)/2 − dz² is +0.02, with z along the axis of Vzz. These counts move charge from anions to cations, so they compare only between sites with like neighbours, and to about 0.03 electron. A positive imbalance makes Vzz more positive, but uneven p orbitals, which aren't counted, often outweigh it.", "At Si, a coarser mesh of k-points may change the gradient by up to a quarter, or by 0.04 × 10²¹ V/m² where it is small."]}, "run_times": {"this_property": ["Our DFT code, r²SCAN single point with electric field gradients, 2 runs (5 atoms): 16 s (2,304 k-points) and 27 s (4,800 k-points) on 4 vCPUs (AMD EPYC).", "Our DFT code, r²SCAN single point (5 atoms, 1,125 k-points): 12 s on 4 vCPUs (AMD EPYC).", "Together these used 3.7 vCPU-minutes."]}}